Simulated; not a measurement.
{"title": "First ligand exchange, on hydroxylated anatase TiO₂(001), with 4.7 terminal OH per nm²: Ti(NEtMe)₄ binds at O–H and loses NEtMe as HNEtMe", "sort": "first ligand exchange", "process": "Steps of this sort occur in a precursor's half-cycle of atomic layer deposition. These molecules and this surface are one of many combinations that were calculated for comparison, and need not be a working process.", "equation": "O–H* + Ti(NEtMe)₄ → O–Ti(NEtMe)₃* + HNEtMe", "notation": "A star marks what is bound to the surface. NEtMe is ethylmethylamido.", "surface": "hydroxylated anatase TiO₂(001), with 4.7 terminal OH per nm²", "molecules": ["Ti(NEtMe)₄, tetrakis(ethylmethylamido)titanium", "HNEtMe, ethylmethylamine"], "series": [{"series": "on several surfaces: Ti(NEtMe)₄ binds at X–H and loses NEtMe as HNEtMe", "what_changes": "the surface", "here": "hydroxylated anatase TiO₂(001), with 4.7 terminal OH per nm²"}, {"series": "on hydroxylated anatase TiO₂(001), with 4.7 terminal OH per nm²: M(NEtMe)₄ binds at O–H and loses NEtMe as HNEtMe", "what_changes": "the central atom M", "here": "Ti"}, {"series": "on hydroxylated anatase TiO₂(001), with 4.7 terminal OH per nm²: TiL₄ binds at O–H and loses L as HL", "what_changes": "the ligand L", "here": "NEtMe"}, {"series": "on hydroxylated anatase TiO₂(001), with 4.7 terminal OH per nm²: Ti(NEtMe)₄ loses one NEtMe after another, the first as it arrives from the gas", "what_changes": "the number of ligands already lost", "here": 0}], "method": {"slab": "The slab was cut from the bulk crystal, with 4 trilayers, of which the lowest 2 are held. Split water has opened every third row of its Ti–O–Ti bridges, at places that were sought with the learned potential PET-MAD and ranked in r²SCAN+rVV10. Its back has the same ending, which is held too. The cell has r²SCAN+rVV10's own lattice constants. The spacing of the opened rows is this cell's, and the slab leaves out the real clean face's reconstruction. One OH in six gives no hydrogen bond. For this record DFT relaxed all but the 63 held atoms of the slab's 126 (Ti₃₆H₁₂O₇₈), in a periodic cell of 11.33 by 11.33 Å at 90° (1.28 nm²) that is 32.5 Å high.", "dft": "Plane-wave PAW DFT in our DFT code, with a cutoff of 540 eV (around which the plane waves fade out), a 2×2 mesh of k-points shifted from Γ by 0.5 and 0.5 of a step, Gaussian smearing of 0.01 eV and a dipole correction. Each gas is one molecule in a box, at the same cutoff. Structures were converged on r²SCAN+rVV10's own forces, to 0.03 eV/Å unless a doubt says otherwise, by our optimiser, in which a learned potential only chooses the next point. Each energy is then a single point with a search for lower electronic states, magnetic ones included. The values in HSE06-D3(BJ), rev-vdW-DF2 and RPBE are such single points on r²SCAN+rVV10's structures, and not those methods' own minima or saddles. RPBE has no dispersion term, so can put a state that dispersion binds, as it does a large adsorbed molecule, far too high.", "search": "Paths were searched with the potential PET-MAD (PET-MAD-S 1.6, learned from r²SCAN without spin), with D3(BJ) added. From 26 choices of reacting atoms it relaxed 288 poses with the bonds half made, tried to climb from 33 of them to saddles, and drove the bonds from 20 other starts, and found 25 paths, repeats included. The choices were of these sorts: at an OH bonded to one Ti, with that group's own hydrogen; at an OH bonded to one Ti, with the proton of a neighbour, an OH bonded to one Ti; at an OH bonded to one Ti, with that group's own hydrogen, from a start that also touches an OH bonded to one Ti; at an OH bonded to one Ti, with that group's own hydrogen, from a start that also touches an O atom bonded to three Ti. A second learned potential made 184 further searches for saddles and relaxed 200 poses of the adsorbed gas. The path that is given began as the second potential's proposal. One of the lowest paths was then tried in DFT. A lower path, or another reaction altogether, may exist. Any barrier between the gas and the path's start wasn't searched for in DFT."}, "known_errors": ["This sort of step missed our check against measurements. Against 4 measured apparent activation energies, of silanes with silica's OH and of water with Al–CH₃, with zero-point terms added, r²SCAN+rVV10 was off by 0.27 eV on average (31% of their mean size), and too low in 2. On the same structures the error was 0.26 eV (30%) in HSE06-D3(BJ), 0.28 eV (33%) in rev-vdW-DF2, 0.48 eV (56%) in RPBE. Of 5 differences over 0.3 eV between those cases, r²SCAN+rVV10 had the right sign in 3, and was off by 0.45 eV (55%) on average. One reference was measured in supercritical CO₂, and one is our slope through two measured rates. No barrier of a metal precursor, or on a nitride, was checked. As a rough test of energies, one molecule's ligand exchanges in r²SCAN+rVV10 released this share of a whole cycle's measured heat, which includes the film's condensation: 72% for Al₂O₃.", "In 97 random steps of this kind, searched with one potential, a second search with twice the tries found a path more than 0.1 eV lower, or one with no barrier, in 16, where barriers averaged 0.9 eV. Three slower ones hadn't ended, and neither search can find a mechanism that wasn't among its routes.", "On our structures, mostly of non-metals, VASP's single points repeated 133 of r²SCAN+rVV10's barriers to 0.008 eV on average (1% of their mean size), and 159 reaction energies to 0.012 eV (1%). A finer k-mesh moved such values by under 0.01 eV on average (under 1%), and by 0.17 eV at most.", "Energies are electronic ones, extrapolated to no smearing, with no zero-point, thermal or entropy terms and no spin–orbit coupling. They hold for this slab and coverage, and the slab's size wasn't varied for this case."], "reacting_bonds": {"site_and_mechanism": "at an OH bonded to one Ti, with that group's own hydrogen, from a start that also touches an OH bonded to one Ti (as the search began, since a pair that it drew together doesn't meet on the path)", "bonds_to_form": ["H126–N142", "Ti127–O123"], "bonds_to_break": ["O123–H126"], "pairs_that_the_search_drew_together": ["Ti127–O116"], "bonds_free_to_break_or_stay": ["Ti127–N142"]}, "outcome": "No barrier was found along this path. DFT followed it downhill to the reacted state. It starts 0.46 eV below the reactants apart, with the gas's nearest atom 2.5 Å from one of the surface's. The path's largest rise is from the path's end to the products apart.", "values": [{"quantity": "barrier from the path's start to its end", "definition": "No saddle was found, in r²SCAN+rVV10. The other methods didn't test that.", "eV": {"r²SCAN+rVV10": 0.0}}, {"quantity": "largest rise", "definition": "Each method's own largest rise from one state to a later one, between the reactants and the products, among the states that it calculated. In r²SCAN+rVV10 it's from the path's end to the products apart.", "eV": {"r²SCAN+rVV10": 0.18, "HSE06-D3(BJ)": 0.0, "rev-vdW-DF2": 0.09, "RPBE": 0.63}, "agreement": "The slab's 3 methods with dispersion span 0.18 eV, or 100% of r²SCAN+rVV10's value."}, {"quantity": "reaction energy", "definition": "The energy of the products apart less that of the reactants apart. It's negative where the step releases energy. The surface after was relaxed from this path's end, and may not be in its lowest form.", "eV": {"r²SCAN+rVV10": -1.7, "HSE06-D3(BJ)": -1.87, "rev-vdW-DF2": -1.5, "RPBE": -0.47}, "agreement": "The slab's 3 methods with dispersion agree on the sign, and span 0.37 eV, or 22% of r²SCAN+rVV10's value. RPBE, without dispersion, has the same sign as r²SCAN+rVV10."}, {"quantity": "reaction energy to the lowest product found", "definition": "The same equation's energy, to the lowest product of a separate search over sites and conformers, which a learned potential proposed and DFT relaxed. No path to that product was calculated. This case's series take this value. Its route or site, before it relaxed: at an OH bonded to one Ti, with the proton of a neighbour, an OH bonded to one Ti. In it O116 is bonded to H126 and Ti105; O123 is bonded to Ti106 and Ti127; H126 is bonded to O116; Ti127 is bonded to N154, N166, N130 and O123.", "eV": {"r²SCAN+rVV10": -1.79, "HSE06-D3(BJ)": -1.94, "rev-vdW-DF2": -1.62, "RPBE": -0.66}, "agreement": "The slab's 3 methods with dispersion agree on the sign, and span 0.32 eV, or 18% of r²SCAN+rVV10's value. RPBE, without dispersion, has the same sign as r²SCAN+rVV10."}, {"quantity": "reaction energy before anything leaves", "definition": "The energy of the path's end less that of the reactants apart.", "eV": {"r²SCAN+rVV10": -1.88, "HSE06-D3(BJ)": -1.86, "rev-vdW-DF2": -1.58, "RPBE": 0.63}, "agreement": "The slab's 3 methods with dispersion agree on the sign, and span 0.30 eV, or 16% of r²SCAN+rVV10's value. RPBE, without dispersion, has the opposite sign to r²SCAN+rVV10."}, {"quantity": "desorption energy of what leaves", "definition": "The energy of the products apart less that of the path's end. It includes the surface's relaxation afterwards, and no barrier to it was searched for.", "eV": {"r²SCAN+rVV10": 0.18, "HSE06-D3(BJ)": -0.01, "rev-vdW-DF2": 0.09, "RPBE": -1.11}, "agreement": "The slab's 3 methods with dispersion lie on both sides of zero, and span 0.19 eV, or 106% of r²SCAN+rVV10's value. RPBE, without dispersion, has the opposite sign to r²SCAN+rVV10."}], "states": {"about": "All of these are r²SCAN+rVV10's, unless a key names another method. An atom's number is its place in the cell, and a bonded neighbour is any atom within about 1.3 times the sum of the covalent radii, which at a saddle can be a mere contact. Energies count from the surface before the step, with any arriving gas far away. Stiff vibrations are the harmonic ones above 1300 cm⁻¹, of the atoms around the reacting bonds alone. A slab's gap and edges are those of the whole thin slab at its k-points, surface states and underside included, so they aren't the material's own. Those points omit Γ, so they can overstate even the slab's gap, and serve only to compare states. Where a molecule has no bound empty level, its LUMO is a state of its box. The dipole is the whole cell's, and is positive where its positive end is on top.", "in_order": [{"state": "the surface before the step", "is": "a minimum", "lengths_Å": {"O123–H126": 0.96}, "stiff_vibrations_per_cm": [3008, 3814], "bonded_neighbours_Å": {"O116": "H121 1.00, Ti105 1.77", "O123": "H126 0.96, Ti106 1.85", "H126": "O123 0.96"}, "bader_charges_e": {"O116": -1.17, "O123": -1.17, "H126": 0.61}, "gap_eV": {"r²SCAN+rVV10": 3.1, "HSE06-D3(BJ)": 4.25}, "band_edges_from_the_vacuum_eV": {"r²SCAN+rVV10": {"highest_filled": -8.0, "lowest_empty": -4.9}, "HSE06-D3(BJ)": {"highest_filled": -8.79, "lowest_empty": -4.54}}, "dipole_e_Å": 0.01}, {"state": "the arriving gas", "is": "a molecule of TiC₁₂H₃₂N₄", "lengths_Å": {"Ti127–N142": 1.91}, "bonded_neighbours_Å": {"Ti127": "N166 1.91, N142 1.91, N154 1.92, N130 1.92", "N142": "C143 1.44, C141 1.45, Ti127 1.91"}, "bader_charges_e": {"Ti127": 2.07, "N142": -1.22}, "homo_lumo_gap_eV": {"r²SCAN+rVV10": 3.3, "HSE06-D3(BJ)": 4.41}}, {"state": "the path's start", "is": "no minimum, but the point from which DFT's free relaxation began, as the potential's search placed it", "energy_eV": -0.46, "lengths_Å": {"H126–N142": 3.4, "Ti127–O123": 4.96, "O123–H126": 0.96, "Ti127–O116": 5.11, "Ti127–N142": 1.92}}, {"state": "the path's end", "is": "a minimum", "energy_eV": -1.88, "lengths_Å": {"H126–N142": 1.02, "Ti127–O123": 2.24, "O123–H126": 2.3, "Ti127–O116": 3.72, "Ti127–N142": 2.21}, "bonded_neighbours_Å": {"O116": "H121 1.00, Ti105 1.78", "O123": "Ti106 1.74, Ti127 2.24", "H126": "N142 1.02", "Ti127": "N130 1.90, N166 1.91, N154 1.96, N142 2.21, O123 2.24", "N142": "H126 1.02, C143 1.47, C141 1.50, Ti127 2.21"}, "bader_charges_e": {"O116": -1.2, "O123": -1.14, "H126": 0.4, "Ti127": 2.09, "N142": -1.1}, "gap_eV": {"r²SCAN+rVV10": 0.61, "HSE06-D3(BJ)": 1.51}, "dipole_e_Å": 0.7}, {"state": "the surface after the step", "is": "a minimum", "lengths_Å": {"Ti127–O123": 1.93, "Ti127–O116": 3.89}, "stiff_vibrations_per_cm": [3061], "bonded_neighbours_Å": {"O116": "H121 1.00, Ti105 1.78", "O123": "Ti106 1.79, Ti127 1.93", "Ti127": "N166 1.89, N130 1.89, N154 1.91, O123 1.93"}, "bader_charges_e": {"O116": -1.19, "O123": -1.18, "Ti127": 2.09}, "gap_eV": {"r²SCAN+rVV10": 0.67, "HSE06-D3(BJ)": 1.57}, "band_edges_from_the_vacuum_eV": {"r²SCAN+rVV10": {"highest_filled": -4.91, "lowest_empty": -4.23}, "HSE06-D3(BJ)": {"highest_filled": -5.5, "lowest_empty": -3.93}}, "dipole_e_Å": 0.48}, {"state": "the leaving gas", "is": "a molecule of C₃H₉N", "lengths_Å": {"H126–N142": 1.01}, "bonded_neighbours_Å": {"H126": "N142 1.01", "N142": "H126 1.01, C143 1.45, C141 1.45"}, "bader_charges_e": {"H126": 0.33, "N142": -1.03}, "homo_lumo_gap_eV": {"r²SCAN+rVV10": 5.15, "HSE06-D3(BJ)": 5.6}}]}, "structures": {"about": "Positions in Å of the reacting groups and the atoms that hold them, with the vacuum along +z. The slab is periodic in its plane, so two bonded atoms may be printed a cell apart. The minima and saddles are r²SCAN+rVV10's.", "the path's start": "Ti105 0.01 6.10 15.52; Ti106 0.00 1.44 15.54; O116 0.22 5.05 16.93; H121 0.09 4.07 17.05; O123 -0.02 2.49 17.06; H126 -0.33 2.17 17.92; Ti127 0.16 3.72 21.86; C128 2.77 0.73 20.93; C129 2.09 1.93 20.28; N130 1.79 3.02 21.20; C131 2.96 3.70 21.72; H132 3.74 1.00 21.35; H133 2.15 0.32 21.73; H134 2.94 -0.05 20.19; H135 1.14 1.61 19.84; H136 2.71 2.30 19.45; H137 2.65 4.54 22.36; H138 3.59 3.06 22.33; H139 3.58 4.12 20.91; C140 -2.55 1.27 22.83; C141 -1.41 1.30 21.82; N142 -1.23 2.58 21.17; C143 -2.24 2.89 20.18; H144 -2.64 0.28 23.29; H145 -3.51 1.50 22.36; H146 -2.37 2.00 23.62; H147 -0.48 1.03 22.34; H148 -1.57 0.52 21.06; H149 -2.01 3.84 19.70; H150 -3.25 2.97 20.61; H151 -2.29 2.11 19.40; C152 0.03 5.43 25.46; C153 -0.68 4.33 24.67; N154 0.19 3.56 23.80; C155 1.04 2.65 24.54; H156 0.80 5.02 26.12; H157 0.52 6.13 24.77; H158 -0.68 5.99 26.07; H159 -1.47 4.79 24.07; H160 -1.19 3.66 25.38; H161 1.63 2.04 23.85; H162 0.45 1.98 25.18; H163 1.75 3.18 25.19; C164 -2.14 6.78 20.49; C165 -1.37 6.15 21.64; N166 -0.12 5.51 21.26; C167 0.81 6.38 20.59; H168 -3.11 7.15 20.84; H169 -1.60 7.63 20.06; H170 -2.32 6.07 19.68; H171 -2.01 5.40 22.12; H172 -1.17 6.92 22.41; H173 1.77 5.88 20.44; H174 0.45 6.69 19.59; H175 0.99 7.30 21.17", "the path's end": "Ti105 0.02 6.04 15.44; Ti106 -0.02 1.45 15.68; O116 0.38 4.76 16.62; H121 0.10 3.86 16.95; O123 -0.11 2.27 17.22; H126 -2.22 1.83 18.02; Ti127 -0.12 2.41 19.46; C128 2.03 -0.84 19.30; C129 2.13 0.54 18.65; N130 1.61 1.64 19.45; C131 2.58 2.09 20.43; H132 2.56 -0.88 20.26; H133 0.99 -1.11 19.49; H134 2.46 -1.60 18.65; H135 1.60 0.51 17.69; H136 3.18 0.74 18.41; H137 2.14 2.83 21.10; H138 2.96 1.26 21.04; H139 3.45 2.55 19.93; C140 -1.92 -0.86 19.99; C141 -1.76 -0.01 18.75; N142 -2.05 1.45 18.95; C143 -3.27 1.68 19.74; H144 -1.59 -1.87 19.75; H145 -2.95 -0.92 20.32; H146 -1.31 -0.50 20.82; H147 -0.74 -0.08 18.36; H148 -2.41 -0.38 17.96; H149 -3.53 2.74 19.69; H150 -3.09 1.41 20.77; H151 -4.10 1.10 19.33; C152 -0.43 3.88 23.03; C153 -1.24 2.89 22.19; N154 -0.42 2.03 21.35; C155 0.18 0.98 22.14; H156 0.24 3.36 23.73; H157 0.17 4.51 22.38; H158 -1.09 4.52 23.62; H159 -1.94 3.46 21.57; H160 -1.86 2.27 22.86; H161 0.76 0.30 21.50; H162 -0.58 0.38 22.67; H163 0.86 1.37 22.91; C164 -1.50 6.32 18.86; C165 -1.33 5.08 19.73; N166 -0.10 4.32 19.51; C167 1.10 5.12 19.63; H168 -2.46 6.79 19.11; H169 -0.70 7.04 19.03; H170 -1.53 6.06 17.81; H171 -2.18 4.42 19.55; H172 -1.38 5.38 20.79; H173 1.99 4.49 19.53; H174 1.16 5.88 18.84; H175 1.15 5.64 20.60"}, "run_times": ["search for the step's paths with the learned potential PET-MAD and D3(BJ) (175 atoms): 7,617 s on 16 vCPUs (Intel Xeon).", "first guesses at the step's saddles with the learned potential PET-MAD and D3(BJ) (175 atoms): 717 s on 16 vCPUs (Intel Xeon).", "searches for saddles and their ends with a learned potential, and not DFT, 3 runs (175 atoms): 40 to 463 s each on one shared H100.", "turning groups about their bonds, with no energies: 6 s on 4 vCPUs (AMD EPYC).", "relaxations with a learned potential, and not DFT, 2 runs (162 to 175 atoms): 72 to 80 s each on one shared H100.", "checks of the proposed structures with the learned potential PET-MAD and D3(BJ), 2 runs (175 atoms): 162 to 911 s each on 8 vCPUs (AMD EPYC).", "r²SCAN+rVV10 relaxation in our DFT code, with the learned potential PET-MAD choosing the steps, 10 runs (126 to 175 atoms): 84 to 1,079 s each on 16 vCPUs (AMD EPYC, Intel Xeon).", "r²SCAN+rVV10 single point in our DFT code, with a search for lower electronic states, 12 runs (126 to 175 atoms): 269 to 2,453 s each on 16 vCPUs (AMD EPYC, Intel Xeon).", "r²SCAN+rVV10 relaxation of a molecule in our DFT code, with the learned potential PET-MAD choosing the steps (49 atoms): 85 s on 16 vCPUs (AMD EPYC).", "r²SCAN+rVV10 single point of a molecule in our DFT code, with a search for lower electronic states (49 atoms): 47 s on 16 vCPUs (AMD EPYC).", "r²SCAN+rVV10 search for saddles and their ends in our DFT code, with the learned potential PET-MAD choosing the steps (175 atoms): 1,327 s on 16 vCPUs (Intel Xeon).", "search for the lowest product with the learned potential PET-MAD and D3(BJ) (175 atoms): 1,095 s on 16 vCPUs (Intel Xeon).", "r²SCAN+rVV10 relaxation of a molecule in our DFT code, with the learned potential PET-MAD choosing the steps, 2 runs (13 atoms): 38 to 39 s each on 8 vCPUs (AMD EPYC, Intel Xeon).", "r²SCAN+rVV10 single point of a molecule in our DFT code, with a search for lower electronic states, 2 runs (13 atoms): 40 to 43 s each on 8 vCPUs (AMD EPYC, Intel Xeon).", "rev-vdW-DF2 single point in our DFT code, with a search for lower electronic states, 2 runs (126 to 162 atoms): 136 to 747 s each on 16 vCPUs (AMD EPYC, Intel Xeon).", "RPBE single point in our DFT code, with a search for lower electronic states, 2 runs (126 to 162 atoms): 183 to 293 s each on 16 vCPUs (AMD EPYC).", "a run of our DFT code that needed more memory (162 atoms): 798 s on 16 vCPUs (Intel Xeon).", "HSE06-D3(BJ) single point in our DFT code, with a search for lower electronic states (162 atoms): 51 s on one H100.", "rev-vdW-DF2 single point of a molecule in our DFT code, with a search for lower electronic states (49 atoms): 36 s on 16 vCPUs (AMD EPYC).", "RPBE single point of a molecule in our DFT code, with a search for lower electronic states (49 atoms): 31 s on 16 vCPUs (AMD EPYC).", "HSE06-D3(BJ) single point of a molecule in our DFT code, with a search for lower electronic states (49 atoms): 104 s on 16 vCPUs (Intel Xeon).", "rev-vdW-DF2 single point of a molecule in our DFT code, with a search for lower electronic states (13 atoms): 16 s on 8 vCPUs (AMD EPYC).", "RPBE single point of a molecule in our DFT code, with a search for lower electronic states (13 atoms): 10 s on 8 vCPUs (AMD EPYC).", "HSE06-D3(BJ) single point of a molecule in our DFT code, with a search for lower electronic states (13 atoms): 23 s on 8 vCPUs (AMD EPYC).", "HSE06-D3(BJ) single point in our DFT code, with a search for lower electronic states (126 atoms): 34 s on one H200.", "rev-vdW-DF2 single points on 2 structures in our DFT code, with a search for lower electronic states (175 atoms): 1,767 s on 16 vCPUs (Intel Xeon).", "RPBE single points on 2 structures in our DFT code, with a search for lower electronic states (175 atoms): 1,413 s on 16 vCPUs (Intel Xeon).", "HSE06-D3(BJ) single points on 2 structures in our DFT code, with a search for lower electronic states (175 atoms): 2,366 s on 32 vCPUs (Intel Xeon).", "r²SCAN+rVV10 force constants by finite differences in our DFT code, 4 runs (49 to 175 atoms): 688 to 7,149 s each on 16 vCPUs (AMD EPYC, Intel Xeon).", "r²SCAN+rVV10 force constants by finite differences in our DFT code (13 atoms): 181 s on 8 vCPUs (AMD EPYC)."]}